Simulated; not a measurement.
{"formula": "MgNiCo5O12", "space_group": "P1", "property": "effective masses", "method": {"name": "r²SCAN+U+rVV10 without spin–orbit coupling or phonons, as the bare bands' conductivity masses, averaged over each edge's carriers at 300 K", "program": "The DFT code and BoltzTraP2 26.3.1"}, "notes": ["A carrier's mass is the harmonic mean over directions.", "The distance to the next band is the least at one k-point, among the states within 0.1 eV of the edge.", "The moments are held in their order, which a real crystal may have lost at 300 K. Another order, even of nearly the same energy, can halve or double a heavy mass.", "Values are capped at 50 mₑ. A heavier mass is only rough, and the interpolation's noise can make it far too light.", "The calculated cell is nearly 6 copies of a smaller one. That folds the bands, so the next band can be the same one, brought from another wavevector.", "These masses can depend strongly on the U, and with the same U two codes differed by a quarter in one of our tests. Real carriers in such a crystal may hop as small polarons, which are left out.", "The remaining notes are on the crystal's structure and ground state.", "In our tests on oxides, the gap in r²SCAN with a U missed measured ones by 0.5 eV on average, and was about as often too wide as too narrow.", "r²SCAN+U+rVV10 can choose the wrong magnetic order, or give one to a crystal that really has none.", "With a U, an order of the d orbitals can distort a crystal far more than it really does."], "caution": "Some of these results are doubtful; see the notes after them.", "structure": {"cell": {"a": 4.819, "b": 4.824, "c": 9.338, "alpha": 85.04, "beta": 80.08, "gamma": 60.05}, "sites": [["Mg", "1a", 0, 0, 0], ["Ni", "1a", 0.5764, 0.003, 0.2605], ["Co", "1a", 0.0924, 0.001, 0.7185], ["Co", "1a", 0.2452, 0.6684, 0.2618], ["Co", "1a", 0.4188, 0.3349, 0.7382], ["Co", "1a", 0.7535, 0.6678, 0.7365], ["Co", "1a", 0.9096, 0.3388, 0.2649], ["O", "1a", 0.0484, 0.3198, 0.8419], ["O", "1a", 0.119, 0.6593, 0.6313], ["O", "1a", 0.2117, 0.3322, 0.3627], ["O", "1a", 0.2709, 0.0078, 0.1528], ["O", "1a", 0.3699, 0.6847, 0.842], ["O", "1a", 0.4642, 0.9987, 0.6328], ["O", "1a", 0.547, 0.6714, 0.3627], ["O", "1a", 0.6261, 0.3247, 0.152], ["O", "1a", 0.7356, 0.9981, 0.8423], ["O", "1a", 0.7798, 0.3465, 0.6322], ["O", "1a", 0.8717, 0.006, 0.3628], ["O", "1a", 0.9435, 0.6799, 0.1522]], "relaxed_in": "r²SCAN+U+rVV10 (U = 2.4 eV on Ni and 2.3 eV on Co)", "starting_structure": "a calculated one from the Materials Project"}, "values": {"electron_mass_mₑ": 16, "electron_masses_by_direction_mₑ": {"at 20° from b": 8.4, "at 11° from [1−10]": 16, "at 3° from the normal to the ab plane": "over 50"}, "electron_mass_within_layers_mₑ": 11, "electron_density_of_states_mass_mₑ": 10, "effective_density_of_conduction_states_at_300_K_per_cm3": 8.2e+20, "distance_to_the_next_conduction_band_of_its_spin_eV": 0.08, "hole_mass_mₑ": 11, "hole_masses_by_direction_mₑ": {"at 13° from b": 7.1, "at 16° from the normal to the bc plane": 7.6, "normal to the ab plane": "over 50"}, "hole_mass_within_layers_mₑ": 7.3, "hole_density_of_states_mass_mₑ": 14, "effective_density_of_valence_states_at_300_K_per_cm3": 1.4e+21, "distance_to_the_next_valence_band_of_its_spin_eV": 0.01}, "ground_state": {"method": "r²SCAN+U+rVV10", "program": "dft", "energy_above_hull_meV_per_atom": 139, "magnetic_order": "antiferromagnetic"}, "notes_on_the_results": {"notes": ["Electrons: 8.37 mₑ at 20° from b, 15.6 at 11° from [1−10] and 190 at 3° from the normal to the ab plane, with a harmonic mean of 15.9. Within the layers the mass runs from 8.37 mₑ at 20° from b to 15.6 at 11° from [1−10], with a harmonic mean of 10.9. Their density-of-states mass, with all bands and valleys, is 10.2 mₑ. At the edge's own wavevector, the next band of its spin lies 0.15 eV higher. Among the states within 0.1 eV of the edge, that vertical distance falls to about 0.08 eV.", "Holes: 7.07 mₑ at 13° from b, 7.60 at 16° from the normal to the bc plane and 150 normal to the ab plane, with a harmonic mean of 10.7. Within the layers the mass runs from 7.07 mₑ at 13° from b to 7.60 at 15° from the normal to the bc plane, with a harmonic mean of 7.33. Their density-of-states mass, with all bands and valleys, is 14.3 mₑ. At the edge's own wavevector, the next band of its spin lies 0.09 eV lower. Among the states within 0.1 eV of the edge, that vertical distance falls to about 0.01 eV.", "The gap of these bands, 1.44 eV, is well under HSE06's, 2.48, but HSE06 can overstate the gaps of such compounds, so either may be the nearer.", "The remaining notes are on the crystal's structure and ground state.", "The crystal's structure is within 0.1 Å of space group Cm.", "The crystal's relaxation began in space group Cm with 19 atoms in the primitive cell, and didn't keep that symmetry."], "on_the_method": {"known_error": "We have no test on magnets or on bands as narrow as its electrons' and holes', whose masses depend strongly on the functional and the U, and whose real carriers often hop as small polarons."}}, "run_times": {"this_property": ["r²SCAN+U+rVV10 single point with band energies, 7 runs (38 atoms, 112 k-points, spin-polarised): from 2.3 min (bands at 76 k-points) to 4.8 min (bands at 160 k-points) on 16 vCPUs (AMD EPYC), summing to 26 min.", "BoltzTraP2, band interpolation and Boltzmann transport (38 atoms, 32 bands, 337 irreducible k-points): 12 s on 4 vCPUs (Intel Xeon).", "Together these used 7.1 vCPU-hours."]}}